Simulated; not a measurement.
{"material": "amorphous Ta₇₁Hf₂₉ oxide", "family": "optical oxide films and glasses", "design": {"base": "Ta", "second": "Hf", "second_percent": 29, "third": null, "third_percent": 0, "fourth": null, "fourth_percent": 0}, "nominal_atomic_percent": {"Hf": 8.64, "O": 70.19, "Ta": 21.16}, "method": "One cell of this glass, which learned potentials quenched from the melt and DFT then relaxed. One cell's values scatter about the glass's. Springs kept the hot anions from pairing. So fast a quench leaves more disorder than a real glass has, and the composition may really crystallise or unmix. VASP then calculated the cells in r²SCAN+rVV10 at one k-point, without spin. A learned potential proposes how the ions follow a strain or a field, and directions in which it slides are pinned. That can leave one cell's modulus a fifth too high. The moduli are Voigt's averages, an upper bound. Neighbours are counted within 1.32 times the cation's usual distance to its three nearest anions, and their means are over the cations. The mean bond length averages each kind of bond's median. The formation energy is from the elements' crystals and molecules, with no correction. The electrons' responses are plain r²SCAN's. The spectrum is of independent electrons on a finer mesh, with the empty bands raised by HSE06's shift. Tauc's line is fitted where α is 30,000 to 200,000 per cm, and no gap is given where it ends well below the cells' lowest transitions. The index is at 633 nm, from ε∞ in a finite field, with that spectrum's dispersion.", "check_against_measurements": {"summary": "Against measurements on dense films and bulk glasses of oxides and oxynitrides, this method's mean error, and its root-mean-square error in a change, were: density 1% low and 5% (45 cases); Young's modulus 18% low and 21% (29 cases); index 1% high and 3% (34 cases); dielectric constant κ 3% low and 37% (76 cases); Tauc gap 13% low and 23% (31 cases, and 1 with no value). Over amorphous materials of all sorts, they were 1% high and 2% for 50 bond lengths, and 1% high and 13% for 53 coordination numbers. No formation energy or thermal conductivity was compared.", "properties": {"density": {"bar": "met", "least_change_taken_as_resolved": "12%"}, "Young's modulus": {"bar": "missed, with an error in a change of 21% (23% among films), against a bar of 11% and 64% for predicting no change", "least_change_taken_as_resolved": "26%"}, "refractive index": {"bar": "missed, with an error in a change of 4.1% among films, against a bar of 3.5% and 19% for predicting no change", "least_change_taken_as_resolved": "7%"}, "dielectric constant κ": {"bar": "missed, with an error in a change of 37% (45% among films), against a bar of 15% and 90% for predicting no change", "least_change_taken_as_resolved": "57%"}, "Tauc gap": {"bar": "missed, with an error in a change of 23%, against a bar of 9% and 39% for predicting no change", "least_change_taken_as_resolved": "26%"}, "mean bond length": {"bar": "missed, with an error in a change of 2.7% among films, against a bar of 2% and 22% for predicting no change", "least_change_taken_as_resolved": "4%"}, "mean coordination number": {"bar": "missed, with an error in a change of 13% (15% among films), against a bar of 10% and 69% for predicting no change", "least_change_taken_as_resolved": "17%"}}}, "atoms_in_the_cell": {"Hf": 9, "O": 73, "Ta": 22}, "density_g_per_cm3": 8.091, "youngs_modulus_gpa": 106.27, "mean_coordination": 5.871, "mean_bond_length_angstrom": 2.007, "formation_energy_ev_per_atom": -3.211, "static_dielectric_constant": 17.78, "refractive_index": 2.106, "tauc_gap_ev": 4.783, "bulk_modulus_gpa": 77.578, "shear_modulus_gpa": 41.783, "electronic_dielectric_constant": 4.267, "hse06_gap_between_levels_at_gamma_ev": 4.816, "failures": [], "structure_from_the_learned_potential": {"cubic_cell_side_angstrom": 11.213, "positions_angstrom": {"Hf": [[1.254, 2.104, 9.864], [0.317, 11.196, 6.54], [3.741, 9.602, 5.047], [4.278, 6.806, 10.985], [7.24, 8.549, 5.592], [5.086, 6.313, 5.444], [0.81, 9.729, 2.071], [2.446, 6.864, 8.22], [4.508, 1.697, 9.429]], "O": [[2.766, 2.476, 8.44], [6.959, 10.402, 6.184], [9.922, 0.477, 5.436], [1.094, 7.795, 3.01], [10.24, 6.071, 7.605], [5.167, 0.38, 7.951], [5.073, 3.397, 8.368], [0.03, 0.771, 10.966], [8.571, 8.127, 7.194], [5.917, 7.219, 9.958], [5.907, 4.586, 6.204], [4.212, 5.84, 3.693], [3.949, 5.987, 7.11], [3.011, 1.858, 10.859], [2.692, 2.218, 3.485], [9.018, 7.628, 9.621], [8.992, 10.951, 8.035], [4.106, 0.511, 1.667], [4.907, 11.121, 4.339], [3.046, 3.544, 5.673], [9.191, 2.513, 0.961], [1.847, 4.936, 7.797], [10.637, 8.874, 0.854], [1.076, 7.698, 7.052], [7.689, 0.498, 3.707], [9.389, 4.826, 4.107], [2.906, 5.718, 9.989], [1.788, 9.992, 5.722], [1.578, 4.941, 3.738], [5.653, 2.359, 2.838], [7.414, 5.637, 8.363], [0.38, 0.83, 8.392], [2.239, 9.634, 0.589], [4.04, 7.76, 1.536], [10.048, 0.014, 2.234], [2.902, 9.74, 3.099], [0.705, 6.973, 9.45], [7.25, 1.97, 7.3], [3.567, 3.621, 1.589], [3.245, 11.12, 9.307], [11.131, 9.729, 3.944], [5.918, 9.979, 1.938], [7.613, 8.562, 0.495], [6.153, 7.473, 7.015], [7.034, 4.449, 2.337], [6.723, 0.713, 9.825], [7.118, 0.697, 1.052], [5.655, 2.61, 11.156], [10.731, 6.852, 5.123], [5.314, 8.335, 4.804], [10.477, 6.081, 0.248], [1.288, 0.526, 2.026], [7.116, 6.541, 4.616], [2.65, 7.602, 4.861], [8.522, 9.091, 4.158], [0.61, 3.98, 9.961], [11.124, 2.543, 3.339], [8.761, 10.51, 10.725], [5.336, 5.396, 0.585], [3.509, 8.162, 9.418], [4.959, 9.876, 10.873], [8.622, 4.133, 6.592], [2.035, 6.01, 1.157], [6.546, 9.566, 8.9], [7.463, 3.517, 9.606], [1.248, 1.471, 5.652], [10.662, 9.253, 6.42], [0.218, 3.934, 5.917], [8.756, 6.85, 2.01], [3.964, 9.285, 7.054], [1.047, 2.763, 0.907], [9.262, 1.696, 9.619], [10.959, 9.423, 9.096]], "Ta": [[7.008, 3.898, 7.61], [9.316, 10.765, 3.961], [2.716, 1.841, 1.651], [6.856, 10.258, 0.076], [7.196, 7.439, 8.63], [5.963, 0.533, 2.924], [0.755, 8.284, 5.06], [10.449, 7.972, 7.921], [8.039, 5.676, 3.231], [4.406, 9.812, 8.786], [10.093, 5.139, 5.967], [10.786, 1.769, 1.665], [7.87, 2.117, 10.718], [7.149, 0.162, 7.756], [5.4, 3.724, 1.409], [10.137, 11.079, 9.612], [3.873, 9.663, 1.45], [9.354, 7.687, 0.357], [0.962, 5.628, 10.757], [1.409, 2.996, 4.624], [2.474, 6.347, 3.04], [3.382, 4.035, 7.387]]}}, "structure_relaxed_by_dft": {"cubic_cell_side_angstrom": 11.151, "positions_angstrom": {"Hf": [[1.252, 2.065, 9.804], [0.316, 11.137, 6.492], [3.709, 9.52, 5.102], [4.148, 6.706, 10.977], [7.248, 8.46, 5.534], [5.095, 6.242, 5.401], [0.78, 9.711, 2.056], [2.558, 7.016, 8.077], [4.501, 1.696, 9.343]], "O": [[2.712, 2.483, 8.385], [6.895, 10.311, 6.115], [9.856, 0.527, 5.427], [1.08, 7.764, 2.952], [10.175, 6.025, 7.598], [5.044, 0.269, 7.877], [5.027, 3.396, 8.302], [0.021, 0.747, 10.934], [8.521, 8.076, 7.152], [5.746, 7.173, 9.841], [5.994, 4.559, 6.109], [4.215, 5.773, 3.644], [4.014, 5.951, 7.093], [3.04, 1.837, 10.782], [2.766, 2.237, 3.457], [8.97, 7.595, 9.56], [8.9, 10.856, 8.003], [4.097, 0.499, 1.693], [4.859, 11.056, 4.367], [3.041, 3.597, 5.657], [9.135, 2.513, 0.95], [1.775, 5.098, 7.646], [10.561, 8.864, 0.809], [1.053, 7.674, 6.955], [7.63, 0.553, 3.71], [9.37, 4.719, 4.13], [2.971, 5.596, 9.773], [1.797, 9.921, 5.737], [1.59, 4.915, 3.618], [5.566, 2.402, 2.875], [7.369, 5.588, 8.342], [0.352, 0.826, 8.344], [2.235, 9.592, 0.643], [3.99, 7.69, 1.636], [9.998, 0.023, 2.214], [2.883, 9.703, 3.181], [0.774, 6.99, 9.326], [7.131, 1.909, 7.269], [3.537, 3.665, 1.524], [3.137, 11.052, 9.252], [11.092, 9.729, 3.943], [5.891, 9.905, 1.978], [7.568, 8.492, 0.477], [6.151, 7.405, 6.96], [7.091, 4.359, 2.308], [6.596, 0.714, 9.761], [7.016, 0.721, 1.07], [5.607, 2.633, 11.096], [10.627, 6.8, 5.087], [5.276, 8.279, 4.817], [10.483, 6.04, 0.172], [1.3, 0.562, 2.025], [7.107, 6.512, 4.552], [2.637, 7.538, 4.801], [8.495, 9.054, 4.09], [0.604, 3.934, 9.788], [11.095, 2.558, 3.312], [8.662, 10.546, 10.704], [5.397, 5.447, 0.646], [3.334, 8.156, 9.605], [4.888, 9.823, 10.858], [8.645, 4.008, 6.637], [2.144, 6.044, 0.993], [6.474, 9.501, 8.88], [7.422, 3.481, 9.562], [1.281, 1.441, 5.581], [10.567, 9.218, 6.344], [0.285, 3.887, 5.901], [8.801, 6.788, 2.014], [3.748, 8.873, 7.196], [1.063, 2.77, 0.846], [9.228, 1.706, 9.527], [10.91, 9.383, 9.034]], "Ta": [[6.974, 3.851, 7.574], [9.252, 10.751, 3.948], [2.725, 1.867, 1.622], [6.787, 10.188, 0.117], [7.125, 7.389, 8.608], [5.891, 0.575, 2.945], [0.721, 8.226, 4.999], [10.401, 7.928, 7.86], [8.061, 5.6, 3.219], [4.305, 9.71, 8.847], [10.063, 5.06, 5.978], [10.737, 1.775, 1.645], [7.828, 2.075, 10.658], [7.057, 0.097, 7.709], [5.388, 3.749, 1.414], [10.065, 11.021, 9.56], [3.856, 9.596, 1.545], [9.329, 7.608, 0.35], [1.012, 5.589, 10.554], [1.452, 2.995, 4.582], [2.511, 6.339, 2.961], [3.268, 4.086, 7.399]]}}, "run_times": ["melt and quench on the learned potential PET-MAD-S 1.6 (with VASP's single points, to correct its pressure), 6 runs (104 atoms): 3,588 to 7,774 s each on 4 vCPUs (AMD EPYC, Intel Xeon).", "r²SCAN+rVV10 relaxation in VASP, 6 runs (104 atoms): 629 to 4,258 s each on 16 vCPUs (AMD EPYC).", "r²SCAN response to a field in VASP, 4 runs (104 atoms): 1,179 to 2,718 s each on 16 vCPUs (AMD EPYC, Intel Xeon).", "r²SCAN+rVV10 force constants in VASP, 4 runs (104 atoms): 636 to 1,041 s each on 16 vCPUs (AMD EPYC, Intel Xeon).", "r²SCAN+rVV10 elastic constants in VASP, 6 runs (104 atoms): 995 to 1,721 s each on 16 vCPUs (AMD EPYC).", "HSE06 levels in VASP, 4 runs (104 atoms): 279 to 391 s each on 16 vCPUs (AMD EPYC, Intel Xeon).", "r²SCAN optical spectrum in VASP, 4 runs (104 atoms): 546 to 1,014 s each on 16 vCPUs (AMD EPYC)."]}